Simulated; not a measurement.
{"material": "amorphous Zr₆₇Sc₂₁Hf₁₂ oxynitride with 49% N", "family": "amorphous high-κ oxides", "design": {"base": "Zr", "second": "Hf", "second_percent": 12, "third": "Sc", "third_percent": 21, "fourth": null, "fourth_percent": 0, "nitrogen": 49}, "nominal_atomic_percent": {"Hf": 4.76, "N": 29.57, "O": 30.78, "Sc": 8.33, "Zr": 26.57}, "method": "The learned potential PET-MAD-S 1.6 cooled 6 melts of about 99 atoms (starting temperature 3900 to 4400 K) at 87 to 290 K/ps, with its pressure corrected to DFT's, to 45% of their starting temperature, and then to 300 K in a few ps. r²SCAN+rVV10 then relaxed each glass's atoms and volume at 0 K. Springs kept the hot anions from pairing. So fast a quench leaves more disorder than a real glass has, and the composition may really crystallise or unmix. VASP then calculated the cells in r²SCAN+rVV10 at one k-point, without spin. A cell counts as relaxed if no force is over 0.15 eV/Å. A learned potential proposes how the ions follow a strain or a field, and directions in which it slides are pinned. That can leave one cell's modulus a fifth too high. The moduli are Voigt's averages, an upper bound. Neighbours are counted within 1.32 times the cation's usual distance to its three nearest anions, and their means are over the cations. The mean bond length averages each kind of bond's median. The formation energy is from the elements' crystals and molecules, whose runs had their own cutoff and k-meshes, with no correction. The electrons' responses are plain r²SCAN's. The spectrum is of independent electrons on a finer mesh, with the empty bands raised by HSE06's shift. Tauc's line is fitted where α is 30,000 to 200,000 per cm, and no gap is given where it ends well below the cells' lowest transitions. The index is at 633 nm, from ε∞ in a finite field, with that spectrum's dispersion.", "check_against_measurements": {"summary": "Against measurements on dense films and bulk glasses of oxides and oxynitrides, this method's mean error, and its root-mean-square error in a change, were: density 1% low and 5% (45 cases); Young's modulus 18% low and 21% (29 cases); index 1% high and 3% (34 cases); dielectric constant κ 3% low and 37% (76 cases); Tauc gap 13% low and 23% (31 cases, and 1 with no value). Over amorphous materials of all sorts, they were 1% high and 2% for 50 bond lengths, and 1% high and 13% for 53 coordination numbers. No formation energy or thermal conductivity was compared.", "properties": {"density": {"bar": "met", "least_change_taken_as_resolved": "12%"}, "Young's modulus": {"bar": "missed, with an error in a change of 21% (23% among films), against a bar of 11% and 64% for predicting no change", "least_change_taken_as_resolved": "26%"}, "refractive index": {"bar": "missed, with an error in a change of 4.1% among films, against a bar of 3.5% and 19% for predicting no change", "least_change_taken_as_resolved": "7%"}, "dielectric constant κ": {"bar": "missed, with an error in a change of 37% (45% among films), against a bar of 15% and 90% for predicting no change", "least_change_taken_as_resolved": "57%"}, "Tauc gap": {"bar": "missed, with an error in a change of 23%, against a bar of 9% and 39% for predicting no change", "least_change_taken_as_resolved": "26%"}, "mean bond length": {"bar": "missed, with an error in a change of 2.7% among films, against a bar of 2% and 22% for predicting no change", "least_change_taken_as_resolved": "4%"}, "mean coordination number": {"bar": "missed, with an error in a change of 13% (15% among films), against a bar of 10% and 69% for predicting no change", "least_change_taken_as_resolved": "17%"}}}, "known_limit": "In the comparison with measurements, five of nine films with much La or Zr had a calculated κ of 1.6 to 1.8 times the measured one, though two of LaLuO₃ had a third too little. So a rise in κ that comes from adding either may not be real.", "density_g_per_cm3": {"mean": 5.753, "standard_error": 0.055, "cells": 6}, "youngs_modulus_gpa": {"mean": 149.215, "standard_error": 6.417, "cells": 6}, "refractive_index": {"mean": 2.572, "standard_error": 0.013, "cells": 4}, "static_dielectric_constant": {"mean": 29.988, "standard_error": 2.48, "cells": 4}, "tauc_gap_ev": {"mean": 2.974, "standard_error": 0.045, "cells": 4}, "mean_coordination": {"mean": 5.784, "standard_error": 0.047, "cells": 6}, "mean_bond_length_angstrom": {"mean": 2.152, "standard_error": 0.003, "cells": 6}, "formation_energy_ev_per_atom": {"mean": -2.677, "standard_error": 0.01, "cells": 6}, "reuss_lower_bound_on_youngs_modulus_gpa": 129.911, "neighbours": {"Hf": {"N": {"number": 2.964, "median_distance_angstrom": 2.148}, "O": {"number": 3.071, "median_distance_angstrom": 2.124}}, "N": {"Hf": {"number": 0.472, "median_distance_angstrom": 2.148}, "Sc": {"number": 0.722, "median_distance_angstrom": 2.151}, "Zr": {"number": 2.858, "median_distance_angstrom": 2.157}}, "O": {"Hf": {"number": 0.47, "median_distance_angstrom": 2.124}, "Sc": {"number": 0.798, "median_distance_angstrom": 2.114}, "Zr": {"number": 2.295, "median_distance_angstrom": 2.166}}, "Sc": {"N": {"number": 2.54, "median_distance_angstrom": 2.151}, "O": {"number": 2.92, "median_distance_angstrom": 2.114}}, "Zr": {"N": {"number": 3.184, "median_distance_angstrom": 2.157}, "O": {"number": 2.658, "median_distance_angstrom": 2.166}}}, "spectrum": {"note": "Near and below the gap it includes the defect states that so fast a quench leaves.", "photon_energy_ev": [2.0, 2.5, 3.0, 3.5, 4.0, 4.5, 5.0, 5.5, 6.0], "epsilon_2": [0.0, 0.0, 0.061, 0.743, 2.143, 3.965, 5.264, 6.1, 6.544]}, "notes_on_the_results": {"remarks": ["2 of the 6 melts showed Bragg peaks at first, and ended amorphous only when cooled again, faster.", "HSE06's highest filled and lowest empty levels at Γ, which may be a defect's, lie 2.94, 3.00, 3.11, 3.10 eV apart in the cells. It puts the six levels on each side of the gap 0.81 eV further apart, on average, than r²SCAN does.", "Tauc's line is fitted to the cells' mean r²SCAN spectrum of independent electrons, raised by that much, where α is 30,000 to 200,000 cm⁻¹. α first reaches 10,000 cm⁻¹ at 3.20 eV and 100,000 cm⁻¹ at 3.85 eV.", "The cells' own indices are 2.593, 2.541, 2.593, 2.561, and those cells' mean density is 5.790 g/cm³."]}, "run_times": ["melt and quench on the learned potential PET-MAD-S 1.6 (with VASP's single points, to correct its pressure), 6 runs (96 to 101 atoms): 3,348 to 11,970 s each on 4 vCPUs (AMD EPYC, Intel Xeon).", "r²SCAN+rVV10 relaxation in VASP, 6 runs (96 to 101 atoms): 837 to 2,851 s each on 16 vCPUs (AMD EPYC, Intel Xeon).", "r²SCAN response to a field in VASP, 4 runs (98 to 101 atoms): 1,474 to 3,246 s each on 16 vCPUs (AMD EPYC, Intel Xeon).", "r²SCAN+rVV10 force constants in VASP, 4 runs (98 to 101 atoms): 669 to 1,084 s each on 16 vCPUs (AMD EPYC, Intel Xeon).", "r²SCAN+rVV10 elastic constants in VASP, 6 runs (96 to 101 atoms): 844 to 1,454 s each on 16 vCPUs (AMD EPYC).", "HSE06 levels in VASP, 4 runs (98 to 101 atoms): 324 to 378 s each on 16 vCPUs (AMD EPYC, Intel Xeon).", "r²SCAN optical spectrum in VASP, 4 runs (98 to 101 atoms): 1,070 to 1,193 s each on 16 vCPUs (AMD EPYC)."]}